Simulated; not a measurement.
{"property": "adsorption energy", "adsorbate": "WOCl4", "adsorbate_name": "tetrachlorooxotungsten", "adsorbate_formula": "Cl4OW", "surface": "bare monoclinic ZrO₂(-111)", "series": ["Adsorption of compounds of W on bare monoclinic ZrO₂(-111), changing the ligands", "Adsorption of WOCl4 on bare oxides, changing the oxide"], "definition": "The energy of the slab with one adsorbate, less those of the relaxed clean slab and the free adsorbate, so that a negative one means binding. It has no zero-point, thermal or spin–orbit term.", "method": "Plane-wave PAW DFT, with a dipole correction and Gaussian smearing of 0.01 eV, extrapolated to none. r²SCAN+rVV10 relaxed the slabs at a cutoff of 570 eV with the Γ point. rev-vdW-DF2, RPBE-D3, HSE06-D3 and ωB97M-V are self-consistent single points on those structures, at 510 eV (570 for ωB97M-V). D3 is the dftd3 library's, with zero damping for RPBE and Becke–Johnson damping for HSE06. The free adsorbate is in a box, at Γ. The DFT code's cutoffs are the middle of a smooth edge, and its single points have its search for lower electronic states. The slab's runs have no spin, and that with the adsorbate was tested for a magnetic state.", "slab": "The slab was cut from the bulk crystal, with 3 trilayers, of which the lowest is held. Its back is bare and relaxed. Its cell has 72 O and 36 Zr, and one adsorbate on one side, which is 0.75 per nm².", "search": "The learned potential PET-MAD with D3 and another learned potential proposed poses from 208 starts and 48 further moves. DFT took a few steps in 10 trials, and went on to relax 5. The search was for the whole molecule, and didn't look for its reactions, whose products may lie much lower. Starts were put in contact, so a barrier may lie between the gas and a structure here.", "known_errors": "Against 25 measured energies of small molecules on bare MgO, TiO₂ and ZnO, r²SCAN+rVV10 passed our check. It missed them by 0.12 eV on average (20% of their mean), always binding too strongly, and changes between like cases by 0.08 eV (23%). The other methods' errors in the energies were 9% in rev-vdW-DF2, 17% in RPBE-D3, 24% in HSE06-D3 and 19% in ωB97M-V. None of those adsorbates had Cl or W, so this case counts as unchecked. In 76 adsorptions of molecules on silicon and, less often, its oxide and nitride, mostly weak ones, the mean differences from our values corrected to CCSD(T) were 8% (0.05 eV) for r²SCAN+rVV10, 10% for rev-vdW-DF2, 12% for ωB97M-V, 15% for RPBE-D3 and 17% for HSE06-D3. In 70 random cases, two searches that were at least as thorough as this one differed by over 0.05 eV in five (by up to 1.2 eV, or about 50%), and in a sixth only one of them found a minimum with the molecule whole. So a lower structure is missed in a few per cent or more. In 25 cases, 1.3 to 2 times the area moved the energy by 0.02 eV on average (1%), and 0.19 at most. In 27 cases on nine crystalline faces, a slab half as thick again moved it by 0.01 eV on average (1%) and 0.08 at most, but on rutile TiO₂(110) the thickness moved it by up to 0.3 eV (12%).", "doubts": ["Some of these results are doubtful; see the notes after them."], "adsorption_energy_eV": {"r²SCAN+rVV10": -3.13, "rev-vdW-DF2": -2.67, "RPBE-D3": -2.49, "HSE06-D3": -3.43, "ωB97M-V": -3.34}, "agreement": "The 5 functionals agree on the sign. They span 0.94 eV, or 30% of r²SCAN+rVV10's value.", "in_r²SCAN+rVV10": {"geometry": {"about": "A bond here is a distance within 0.4 Å of the sum of two covalent radii, or 0.3 Å with H.", "binding": "Its W is bonded to 1 O of the surface; 2 of its Cl are each bonded to 1 Zr of the surface.", "bonds_to_the_surface": {"adsorbate W (which had bonds to 4 Cl and 1 O) to surface O (which had bonds to 2 Zr)": {"ang": [1.85], "bond_index_ICOBI": [1.04]}, "adsorbate Cl (which had bonds to 1 W) to surface Zr (which had bonds to 6 O)": {"ang": [2.59, 2.76], "bond_index_ICOBI": [0.53, 0.33]}}, "height_of_its_lowest_Cl_over_the_outermost_O_ang": 1.52, "its_most_changed_bonds_free_and_adsorbed_ang": {"W–Cl": [[2.286, 2.698], [2.286, 2.492], [2.286, 2.304], [2.286, 2.289]], "W–O": [[1.672, 1.69]]}, "largest_move_in_the_slab_but_for_H_ang": {"O": 0.25}, "shortest_distance_to_its_periodic_images_ang": 8.47}, "parts_of_the_energy_eV": {"straining_the_slab": 1.73, "straining_the_adsorbate": 2.51, "joining_the_two_in_those_shapes": -7.37}, "rVV10's_term_within_the_whole_eV": -0.58, "bader_charges_e": {"net_on_the_adsorbate's_atoms": -0.32, "at_its_closest_bonds_before_and_after": {"adsorbate W (which had bonds to 4 Cl and 1 O)": [2.61, 2.77], "surface O (which had bonds to 2 Zr)": [-1.21, -1.17], "adsorbate Cl (which had bonds to 1 W)": [-0.47, -0.67], "surface Zr (which had bonds to 6 O)": [2.65, 2.67]}}, "dipole_of_the_free_adsorbate_debye": 0.61, "shift_of_the_vacuum_level_on_adsorption_eV": 0.9, "vibrations": {"about": "Harmonic and unscaled. The slab is fixed but for atoms bonded to the adsorbate (unless 6.5 or more times as heavy as their partner), so some modes are partly the slab's. The zero-point change is with all of it fixed. The adsorbed list has only modes with over 12% of their kinetic energy on the adsorbate, so it may lack the W–O stretching against the surface, in which mostly the slab's lighter atom moves. Modes against the surface are rough, and those under 100 cm⁻¹ aren't listed.", "free_per_cm": [1059, 404, 388, 385, 325, 263, 263, 227, 160, 157, 157], "adsorbed_per_cm": [1011, 387, 352, 327, 285, 278, 265, 261, 254, 249, 222, 194, 190, 179, 155, 136, 118, 101], "change_of_zero_point_energy_on_adsorption_eV": 0.02}, "other_relaxed_structures": [{"binding": "Its W is bonded to 1 O of the surface; its O is bonded to 1 Zr of the surface; 2 of its Cl are each bonded to 1 Zr of the surface.", "closest_bonds": ["adsorbate W (which had bonds to 4 Cl and 1 O) to surface O (which had bonds to 2 Zr), 1.84 Å", "adsorbate O (which had bonds to 1 W) to surface Zr (which had bonds to 6 O), 2.28 Å"], "energy_from_the_same_zero_eV": -3.06}, {"binding": "It is split into Cl3OW (bonded to the surface's O and Zr) and Cl (bonded to the surface's Zr). Within the adsorbate 1 W–Cl bond opened.", "energy_from_the_same_zero_eV": -3.1}], "structure": {"about": "In Å, from the slab's nearest atom, with z along the outward normal.", "cell_ang": [[11.97, 0.0, 0.0], [-4.981, 11.115, 0.0], [0.0, 0.0, 30.0]], "adsorbate": ["W 0.14 -0.46 1.79", "O 1.39 -1.59 1.71", "Cl -2.05 1.11 1.61", "Cl -0.49 -0.58 3.98", "Cl 1.40 1.43 2.19", "Cl -1.48 -2.32 1.45"], "nearest_atoms_of_the_slab": ["O 0.00 0.00 0.00", "Zr -1.71 1.18 -0.96", "Zr -2.19 -2.82 -1.17", "O 2.92 -0.70 -0.60", "O -2.78 -0.76 -0.78", "O -2.74 3.07 -0.62", "O -0.14 -2.26 -1.40", "O -0.93 -4.61 -1.02", "O -3.39 -4.41 -0.54", "O -0.27 2.72 -0.99", "Zr 1.15 -0.70 -1.72", "O 3.52 2.91 -0.65"]}}, "orbital_levels_from_the_vacuum_eV": {"about": "A thin slab's edges differ from a thick crystal's, and may be those of either face. An empty level within 1.2 eV of the vacuum is left out.", "r²SCAN+rVV10": {"clean_slab_over_the_whole_zone": {"highest_filled": -6.85, "lowest_empty": -2.74}, "free_adsorbate": {"highest_filled": -7.93, "lowest_empty": -5.57}, "with_the_adsorbate_on_the_mesh": {"highest_filled": -7.78, "lowest_empty": -5.13, "shares_of_those_on_the_adsorbate": [0.0, 0.81]}}, "HSE06": {"clean_slab_over_the_whole_zone": {"highest_filled": -7.54, "lowest_empty": -2.34}, "free_adsorbate": {"highest_filled": -8.56, "lowest_empty": -5.33}, "with_the_adsorbate_on_the_mesh": {"highest_filled": -8.49, "lowest_empty": -4.83, "shares_of_those_on_the_adsorbate": [0.0, 0.81]}}}, "notes_on_the_results": {"doubts": ["It counts as whole, but has 1 W–Cl bond stretched by over 18%, and so has gone part of the way to a reaction."]}, "runs_below": "They are those on the slab with its adsorbate, and any that ran out of memory. The references' had like inputs, and are left out with their warnings. The first steps were stopped after six on purpose, which the DFT code can call a failure.", "run_times": ["relaxations with a learned potential, and not DFT (114 atoms): 29 s on one shared H100.", "search for poses with the learned potential PET-MAD-S 1.6.0 and D3 (114 atoms): 1,186 s on 16 vCPUs (AMD EPYC).", "r²SCAN+rVV10 first steps from several poses in the DFT code, 3 runs (114 atoms): 326 to 735 s each on 8 vCPUs (Intel Xeon).", "r²SCAN+rVV10 relaxation, 3 runs (114 atoms): 67 to 215 s each on 8 vCPUs (AMD EPYC, Intel Xeon).", "r²SCAN+rVV10 forces at displaced structures, for vibrations, in the DFT code (114 atoms): 3,409 s on 8 vCPUs (Intel Xeon).", "r²SCAN+rVV10 single point, 4 runs (114 atoms): 182 to 619 s each on 8 vCPUs (AMD EPYC, Intel Xeon).", "rev-vdW-DF2 and RPBE single points (114 atoms): 35 s on 8 vCPUs (AMD EPYC).", "HSE06 single point (114 atoms): 842 s on 8 vCPUs (Intel Xeon).", "run in the DFT code that needed more memory: 853 s on 8 vCPUs (AMD EPYC).", "ωB97M-V single point (114 atoms): 1,181 s on 16 vCPUs (Intel Xeon)."]}